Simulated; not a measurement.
{"material": "amorphous Y₀.₇Al₀.₃O₁.₀₉N₀.₂₇ on GaSb", "family": "amorphous insulators on silicon, germanium and other cubic channels", "design": {"channel": "GaSb", "host": "Y", "guest": "Al", "share": 0.3, "nitrogen": 0.2}, "what": "one periodic stack of amorphous Y₀.₇Al₀.₃O₁.₀₉N₀.₂₇ and GaSb(001), with two interfaces", "formula": "Al21Ga48Y48N21O84Sb40", "method": "A stack is periodic, with two abrupt interfaces on GaSb(001), and has no native oxide, interlayer, hydrogen or fixed charge. Both of the channel's faces end in Ga. The insulator has just enough extra anions to take the electrons of the faces' cut bonds. The insulator was melted and quenched between the faces by the learned potential PET-MAD, with every mass set to 25 u, under restraints that keep the channel whole, its back bonds free of anions, the anions apart and the film unpolarised. Then r²SCAN relaxed it for up to about eight steps at one k-point, with the channel's inner planes held, and lined up the two sides by the potentials at their atoms. The insulator's edges are medians over 6 cells of the glass alone, which PET-MAD quenched and r²SCAN relaxed. They are from PBE0 with 1/ε∞ of exact exchange, in one snapshot of PET-MAD's zero-point and 300 K vibrations. The channel's edges are HSE06's at r²SCAN's lattice, with the valence edge raised as spin–orbit coupling raises r²SCAN's. The code is our DFT code, but for the channel's lattice and spin–orbit shift and the glass's ε∞, which are VASP's.", "check_against_measurements": {"summary": "This method failed its check, against internal photoemission from one group on 12 channels and photoemission from seven groups on silicon. Between channels, a change in the insulator's conduction edge over the channel's valence edge was 0.68 eV off (root mean square), where 0.5 was allowed and predicting no change gives 0.70. A change of insulator was 0.69 eV off for electrons, against 0.64, and 0.87 for holes, against 0.92. Without silica, both were about twice as far off as predicting no change. Against internal photoemission, the conduction edges of insulators other than silica lay 0.5 eV too low on silicon, on average, and 0.5 eV too high on germanium. Barriers for holes were 0.7 eV too high on average, and Al₂O₃'s and HfO₂'s on silicon 0.9 to 2.3 eV too high. Nine of the alloy channels weren't compared, SiGe among them. The channel's gap, which the barrier for electrons subtracts, is unchecked, as are the density, the permittivity and the bonds.", "properties": {}}, "caveats": ["The potential feels no long-range field, and it sets where the ions near the interface end up, and so the interface's dipole. Melting eight pairs again in r²SCAN moved their mean barriers by up to 0.7 eV, and the standard errors leave that out.", "A stack has a gap if r²SCAN gives it over 0.3 eV at its one k-point. The others are averaged in, and the mean is unsound if they are the majority.", "By our own rule, a cell is partly crystallised if its cations' strongest Bragg peak is over half a perfect crystal's. Glassy ones have 0.15 to 0.4 of it, and some lie between.", "The hybrid's gaps of these glasses can miss those of real films by about 2 eV either way. Silica's is 9.9 eV against a measured 8.9 (Afanas'ev and Stesmans, 2000)."], "this_stack": {"electron_barrier_ev": 1.986, "hole_barrier_ev": 1.963, "r2scan_gap_at_one_k_point_ev": 0.964}, "mean_of_all_stacks": {"electron_barrier_ev": 1.93, "hole_barrier_ev": 2.015, "percent_with_a_gap": 100.0}, "partly_crystallised": false, "strongest_bragg_peak_of_the_cations": 0.235, "mean_atom_of_the_channel_faces": {"bonds_to_insulator_anions": 1.875, "bonds_to_insulator_cations": 0.188, "bonds_along_the_face": 0.0, "share_with_under_four_bonds": 0.188}, "largest_force_left_ev_angstrom": 0.443, "quench_ps": 13.8, "structure_from_learned_potential": {"lattice_angstrom": [[12.272, 0.0, 0.0], [0.0, 12.272, 0.0], [0.0, 0.0, 34.347]], "sites_fractional": [["Ga", 0.012, 0.0505, 0.4648], ["Ga", 0.215, 0.2604, 0.4598], ["Ga", 0.0664, 0.5258, 0.4535], ["Ga", 0.2359, 0.7465, 0.4424], ["Ga", 0.4425, 0.9708, 0.4375], ["Ga", 0.7492, 0.2378, 0.451], ["Ga", 0.5581, 0.5515, 0.4492], ["Ga", 0.7248, 0.7217, 0.4397], ["Sb", 0.1279, 0.3789, 0.4017], ["Sb", 0.3519, 0.1402, 0.4059], ["Sb", 0.1108, 0.8908, 0.4077], ["Sb", 0.3851, 0.6266, 0.4028], ["Sb", 0.6366, 0.3836, 0.4055], ["Sb", 0.8777, 0.1211, 0.4057], ["Sb", 0.6177, 0.8777, 0.4025], ["Sb", 0.8876, 0.6229, 0.4049], ["Ga", 0.9972, 0.2501, 0.3587], ["Ga", 0.2436, 0.9996, 0.3596], ["Ga", 0.0032, 0.758, 0.3593], ["Ga", 0.2565, 0.501, 0.3578], ["Ga", 0.4977, 0.2507, 0.3608], ["Ga", 0.7519, 0.9995, 0.3584], ["Ga", 0.5011, 0.7507, 0.3561], ["Ga", 0.7579, 0.5036, 0.3577], ["Sb", 0.125, 0.125, 0.3126], ["Sb", 0.375, 0.375, 0.3126], ["Sb", 0.125, 0.625, 0.3126], ["Sb", 0.375, 0.875, 0.3126], ["Sb", 0.625, 0.125, 0.3126], ["Sb", 0.875, 0.375, 0.3126], ["Sb", 0.625, 0.625, 0.3126], ["Sb", 0.875, 0.875, 0.3126], ["Ga", 0.0, 0.0, 0.268], ["Ga", 0.25, 0.25, 0.268], ["Ga", 0.0, 0.5, 0.268], ["Ga", 0.25, 0.75, 0.268], ["Ga", 0.5, 0.0, 0.268], ["Ga", 0.75, 0.25, 0.268], ["Ga", 0.5, 0.5, 0.268], ["Ga", 0.75, 0.75, 0.268], ["Sb", 0.125, 0.375, 0.2233], ["Sb", 0.375, 0.125, 0.2233], ["Sb", 0.125, 0.875, 0.2233], ["Sb", 0.375, 0.625, 0.2233], ["Sb", 0.625, 0.375, 0.2233], ["Sb", 0.875, 0.125, 0.2233], ["Sb", 0.625, 0.875, 0.2233], ["Sb", 0.875, 0.625, 0.2233], ["Ga", 0.0, 0.25, 0.1786], ["Ga", 0.25, 0.0, 0.1786], ["Ga", 0.0, 0.75, 0.1786], ["Ga", 0.25, 0.5, 0.1786], ["Ga", 0.5, 0.25, 0.1786], ["Ga", 0.75, 0.0, 0.1786], ["Ga", 0.5, 0.75, 0.1786], ["Ga", 0.75, 0.5, 0.1786], ["Sb", 0.125, 0.125, 0.134], ["Sb", 0.375, 0.375, 0.134], ["Sb", 0.125, 0.625, 0.134], ["Sb", 0.375, 0.875, 0.134], ["Sb", 0.625, 0.125, 0.134], ["Sb", 0.875, 0.375, 0.134], ["Sb", 0.625, 0.625, 0.134], ["Sb", 0.875, 0.875, 0.134], ["Ga", 0.9981, 0.007, 0.0866], ["Ga", 0.2471, 0.2507, 0.0893], ["Ga", 0.9971, 0.5057, 0.088], ["Ga", 0.2512, 0.7484, 0.0868], ["Ga", 0.5058, 0.9972, 0.0899], ["Ga", 0.7536, 0.2468, 0.0889], ["Ga", 0.5003, 0.504, 0.0883], ["Ga", 0.7549, 0.744, 0.089], ["Sb", 0.1243, 0.3777, 0.0428], ["Sb", 0.3907, 0.1369, 0.048], ["Sb", 0.143, 0.8992, 0.041], ["Sb", 0.3887, 0.6406, 0.0403], ["Sb", 0.6291, 0.3739, 0.0463], ["Sb", 0.8806, 0.1399, 0.0382], ["Sb", 0.6265, 0.87, 0.0448], ["Sb", 0.8958, 0.6487, 0.0423], ["Ga", 0.9779, 0.3023, 0.9906], ["Ga", 0.3038, 0.0058, 0.9991], ["Ga", 0.0161, 0.8788, 0.9812], ["Ga", 0.3024, 0.4623, 0.0131], ["Ga", 0.4865, 0.272, 0.9998], ["Ga", 0.7655, 0.9843, 0.0025], ["Ga", 0.4902, 0.7937, 0.9876], ["Ga", 0.7749, 0.4955, 0.0119], ["O", 0.0175, 0.2759, 0.9395], ["O", 0.5311, 0.1022, 0.7942], ["Al", 0.0028, 0.4762, 0.6089], ["Al", 0.8523, 0.7493, 0.8778], ["O", 0.8432, 0.9839, 0.6776], ["Y", 0.4713, 0.6475, 0.5737], ["N", 0.3662, 0.001, 0.6346], ["Y", 0.0802, 0.6447, 0.8878], ["O", 0.418, 0.4231, 0.8155], ["O", 0.3834, 0.5914, 0.6244], ["O", 0.4259, 0.4596, 0.553], ["O", 0.7028, 0.4828, 0.6889], ["Y", 0.7548, 0.359, 0.5845], ["Y", 0.5265, 0.4864, 0.9492], ["O", 0.7118, 0.4823, 0.8198], ["O", 0.9042, 0.4204, 0.8674], ["O", 0.8829, 0.2314, 0.566], ["Y", 0.7095, 0.4458, 0.7514], ["Al", 0.4599, 0.9234, 0.6635], ["Al", 0.0807, 0.8944, 0.8827], ["N", 0.3984, 0.3892, 0.9829], ["Y", 0.8619, 0.2168, 0.7707], ["Y", 0.9389, 0.3565, 0.6973], ["Y", 0.0796, 0.7485, 0.6173], ["O", 0.851, 0.9722, 0.8267], ["N", 0.4722, 0.2511, 0.5264], ["O", 0.198, 0.9536, 0.7183], ["Y", 0.5681, 0.9393, 0.9151], ["O", 0.4302, 0.0535, 0.8994], ["N", 0.6686, 0.6304, 0.4795], ["O", 0.7024, 0.8341, 0.5347], ["Y", 0.1857, 0.9921, 0.6516], ["N", 0.1893, 0.6878, 0.6711], ["Y", 0.6447, 0.3114, 0.6703], ["O", 0.3692, 0.5963, 0.7076], ["Al", 0.1493, 0.6262, 0.7958], ["N", 0.3886, 0.9002, 0.9727], ["Y", 0.8919, 0.1237, 0.6243], ["Y", 0.1112, 0.7949, 0.7174], ["Y", 0.636, 0.9272, 0.5843], ["Al", 0.7102, 0.6907, 0.5303], ["O", 0.6019, 0.2027, 0.8677], ["N", 0.9855, 0.48, 0.4985], ["Y", 0.743, 0.3209, 0.8468], ["O", 0.419, 0.593, 0.92], ["O", 0.434, 0.7815, 0.6693], ["O", 0.3812, 0.6842, 0.522], ["O", 0.5297, 0.2446, 0.7314], ["O", 0.6729, 0.1541, 0.4875], ["O", 0.4568, 0.3699, 0.9013], ["Y", 0.9873, 0.8773, 0.8016], ["N", 0.8918, 0.6473, 0.9155], ["Y", 0.1207, 0.14, 0.7255], ["O", 0.6805, 0.3799, 0.9092], ["Y", 0.3586, 0.5021, 0.8675], ["O", 0.8747, 0.4099, 0.9826], ["O", 0.2789, 0.6203, 0.8216], ["O", 0.9954, 0.2079, 0.6703], ["O", 0.1784, 0.4916, 0.8895], ["O", 0.0564, 0.8106, 0.5519], ["O", 0.974, 0.0734, 0.7532], ["O", 0.9819, 0.8047, 0.8652], ["Y", 0.8155, 0.1159, 0.5273], ["O", 0.6131, 0.4296, 0.619], ["O", 0.4605, 0.8322, 0.5795], ["O", 0.6508, 0.6479, 0.5758], ["N", 0.3045, 0.2718, 0.5882], ["Y", 0.0318, 0.6423, 0.5272], ["Al", 0.5455, 0.1274, 0.5107], ["Y", 0.3676, 0.5317, 0.7682], ["Y", 0.3, 0.9271, 0.9185], ["N", 0.1655, 0.5245, 0.7581], ["O", 0.3004, 0.963, 0.8189], ["O", 0.4874, 0.9495, 0.7141], ["O", 0.1008, 0.1718, 0.4808], ["Y", 0.6394, 0.6485, 0.8099], ["Al", 0.3397, 0.6742, 0.6642], ["O", 0.0479, 0.4508, 0.658], ["O", 0.0579, 0.5926, 0.5871], ["O", 0.5463, 0.5763, 0.7616], ["Al", 0.8197, 0.9623, 0.9282], ["O", 0.1236, 0.7644, 0.7826], ["O", 0.1866, 0.2136, 0.8884], ["N", 0.8699, 0.8922, 0.9733], ["O", 0.8942, 0.799, 0.6123], ["Al", 0.5317, 0.3896, 0.5222], ["Y", 0.0785, 0.3564, 0.8709], ["O", 0.8505, 0.2927, 0.4879], ["N", 0.9022, 0.8495, 0.7458], ["O", 0.4796, 0.2529, 0.6464], ["N", 0.1649, 0.6343, 0.475], ["Y", 0.1547, 0.2684, 0.6256], ["O", 0.7987, 0.7014, 0.8347], ["Y", 0.35, 0.9698, 0.757], ["Al", 0.3401, 0.9104, 0.593], ["Y", 0.3196, 0.5342, 0.4968], ["Y", 0.1285, 0.9823, 0.5526], ["Y", 0.8334, 0.4728, 0.9238], ["O", 0.5743, 0.071, 0.5583], ["O", 0.0859, 0.0824, 0.6061], ["Y", 0.671, 0.9272, 0.7013], ["N", 0.6565, 0.8036, 0.7607], ["O", 0.7691, 0.8474, 0.9023], ["O", 0.1935, 0.8016, 0.881], ["Al", 0.9205, 0.0706, 0.8543], ["O", 0.8857, 0.2004, 0.8358], ["O", 0.4219, 0.8297, 0.8899], ["O", 0.1554, 0.3112, 0.8148], ["Y", 0.8823, 0.8579, 0.551], ["O", 0.5941, 0.9434, 0.6454], ["Al", 0.7879, 0.7434, 0.7373], ["Y", 0.4147, 0.4077, 0.6168], ["O", 0.7041, 0.5514, 0.9659], ["O", 0.6744, 0.4123, 0.5284], ["O", 0.8832, 0.3993, 0.7702], ["Y", 0.4276, 0.1384, 0.5934], ["Y", 0.8851, 0.5399, 0.8109], ["O", 0.5275, 0.2197, 0.9506], ["Y", 0.5036, 0.7319, 0.7295], ["O", 0.3891, 0.7926, 0.7708], ["O", 0.2071, 0.8665, 0.606], ["Al", 0.3346, 0.3048, 0.5382], ["N", 0.5783, 0.7564, 0.9428], ["O", 0.8566, 0.4857, 0.6127], ["Y", 0.418, 0.2654, 0.7897], ["Y", 0.3532, 0.2092, 0.9149], ["N", 0.309, 0.9872, 0.5488], ["Al", 0.8727, 0.9931, 0.7303], ["O", 0.7009, 0.0119, 0.9521], ["Al", 0.6258, 0.1638, 0.7593], ["Y", 0.4085, 0.8719, 0.5151], ["Y", 0.0785, 0.1152, 0.9246], ["O", 0.224, 0.1596, 0.675], ["O", 0.2477, 0.085, 0.953], ["O", 0.4803, 0.4632, 0.4815], ["O", 0.3821, 0.184, 0.8456], ["O", 0.6906, 0.2677, 0.7882], ["Al", 0.8785, 0.8429, 0.6613], ["O", 0.7568, 0.2378, 0.6315], ["O", 0.0748, 0.307, 0.7375], ["O", 0.5888, 0.9753, 0.8539], ["Al", 0.5072, 0.0976, 0.8493], ["N", 0.735, 0.0583, 0.7487], ["O", 0.7797, 0.2884, 0.7157], ["O", 0.276, 0.1422, 0.7643], ["Al", 0.5752, 0.2837, 0.9079], ["O", 0.2831, 0.3798, 0.6618], ["O", 0.5016, 0.6619, 0.8525], ["N", 0.7655, 0.7559, 0.6825], ["O", 0.3461, 0.8577, 0.4563], ["O", 0.4937, 0.0101, 0.4865], ["Al", 0.489, 0.7076, 0.9019], ["O", 0.09, 0.9231, 0.9343], ["O", 0.0269, 0.8618, 0.6672], ["O", 0.0466, 0.596, 0.8304], ["Y", 0.6897, 0.9465, 0.8018], ["Y", 0.8074, 0.4724, 0.4871], ["O", 0.8044, 0.0068, 0.5806], ["O", 0.8545, 0.674, 0.5271], ["Y", 0.2157, 0.1234, 0.8291], ["Y", 0.0296, 0.3154, 0.5218], ["N", 0.9585, 0.0061, 0.5131], ["O", 0.3085, 0.3593, 0.7477], ["N", 0.07, 0.0232, 0.8554], ["Y", 0.7261, 0.5899, 0.6395], ["N", 0.2337, 0.3547, 0.5032], ["Y", 0.7618, 0.726, 0.957], ["Y", 0.3396, 0.7912, 0.832], ["O", 0.9, 0.0596, 0.9056], ["Y", 0.1933, 0.5132, 0.6921], ["Al", 0.1671, 0.3764, 0.7686], ["O", 0.7963, 0.612, 0.7597], ["Y", 0.3648, 0.2515, 0.6953], ["O", 0.0551, 0.3633, 0.5834]]}, "structure_after_r2scan": {"lattice_angstrom": [[12.272, 0.0, 0.0], [0.0, 12.272, 0.0], [0.0, 0.0, 34.347]], "sites_fractional": [["Ga", 0.0083, 0.0445, 0.4634], ["Ga", 0.2118, 0.2548, 0.4576], ["Ga", 0.0579, 0.5247, 0.451], ["Ga", 0.2345, 0.7414, 0.4422], ["Ga", 0.4384, 0.9643, 0.4374], ["Ga", 0.7441, 0.2339, 0.4521], ["Ga", 0.5507, 0.5396, 0.448], ["Ga", 0.7189, 0.7154, 0.4401], ["Sb", 0.1269, 0.3781, 0.4007], ["Sb", 0.3519, 0.1364, 0.4059], ["Sb", 0.1119, 0.8891, 0.4076], ["Sb", 0.3845, 0.6246, 0.4022], ["Sb", 0.6365, 0.3788, 0.4051], ["Sb", 0.8738, 0.1205, 0.4057], ["Sb", 0.616, 0.8752, 0.4029], ["Sb", 0.8866, 0.6249, 0.4044], ["Ga", 0.9954, 0.2492, 0.3589], ["Ga", 0.2433, 0.9993, 0.3592], ["Ga", 0.0027, 0.7588, 0.3589], ["Ga", 0.2562, 0.5003, 0.3574], ["Ga", 0.4966, 0.2492, 0.3608], ["Ga", 0.7507, 0.9984, 0.3587], ["Ga", 0.5007, 0.7497, 0.356], ["Ga", 0.7574, 0.5021, 0.358], ["Sb", 0.125, 0.125, 0.3126], ["Sb", 0.375, 0.375, 0.3126], ["Sb", 0.125, 0.625, 0.3126], ["Sb", 0.375, 0.875, 0.3126], ["Sb", 0.625, 0.125, 0.3126], ["Sb", 0.875, 0.375, 0.3126], ["Sb", 0.625, 0.625, 0.3126], ["Sb", 0.875, 0.875, 0.3126], ["Ga", 0.0, 0.0, 0.268], ["Ga", 0.25, 0.25, 0.268], ["Ga", 0.0, 0.5, 0.268], ["Ga", 0.25, 0.75, 0.268], ["Ga", 0.5, 0.0, 0.268], ["Ga", 0.75, 0.25, 0.268], ["Ga", 0.5, 0.5, 0.268], ["Ga", 0.75, 0.75, 0.268], ["Sb", 0.125, 0.375, 0.2233], ["Sb", 0.375, 0.125, 0.2233], ["Sb", 0.125, 0.875, 0.2233], ["Sb", 0.375, 0.625, 0.2233], ["Sb", 0.625, 0.375, 0.2233], ["Sb", 0.875, 0.125, 0.2233], ["Sb", 0.625, 0.875, 0.2233], ["Sb", 0.875, 0.625, 0.2233], ["Ga", 0.0, 0.25, 0.1786], ["Ga", 0.25, 0.0, 0.1786], ["Ga", 0.0, 0.75, 0.1786], ["Ga", 0.25, 0.5, 0.1786], ["Ga", 0.5, 0.25, 0.1786], ["Ga", 0.75, 0.0, 0.1786], ["Ga", 0.5, 0.75, 0.1786], ["Ga", 0.75, 0.5, 0.1786], ["Sb", 0.125, 0.125, 0.134], ["Sb", 0.375, 0.375, 0.134], ["Sb", 0.125, 0.625, 0.134], ["Sb", 0.375, 0.875, 0.134], ["Sb", 0.625, 0.125, 0.134], ["Sb", 0.875, 0.375, 0.134], ["Sb", 0.625, 0.625, 0.134], ["Sb", 0.875, 0.875, 0.134], ["Ga", 0.9976, 0.0066, 0.0865], ["Ga", 0.2457, 0.25, 0.0886], ["Ga", 0.9987, 0.5033, 0.0873], ["Ga", 0.2485, 0.7501, 0.0876], ["Ga", 0.5038, 0.9982, 0.0894], ["Ga", 0.7548, 0.2446, 0.0894], ["Ga", 0.5008, 0.5026, 0.0886], ["Ga", 0.7547, 0.7438, 0.0886], ["Sb", 0.1191, 0.3712, 0.0404], ["Sb", 0.386, 0.1347, 0.0463], ["Sb", 0.1379, 0.8943, 0.0409], ["Sb", 0.3834, 0.6388, 0.0417], ["Sb", 0.6253, 0.3665, 0.0473], ["Sb", 0.8741, 0.1316, 0.0374], ["Sb", 0.6175, 0.8618, 0.0444], ["Sb", 0.8931, 0.6435, 0.0411], ["Ga", 0.9675, 0.291, 0.9889], ["Ga", 0.2989, 0.9966, 0.9991], ["Ga", 0.0042, 0.8635, 0.9828], ["Ga", 0.2977, 0.4627, 0.0131], ["Ga", 0.4813, 0.273, 0.9986], ["Ga", 0.7558, 0.9744, 0.0028], ["Ga", 0.4779, 0.7786, 0.9873], ["Ga", 0.7696, 0.4865, 0.013], ["O", 0.9993, 0.2638, 0.9369], ["O", 0.5179, 0.0911, 0.7945], ["Al", 0.99, 0.4633, 0.6066], ["Al", 0.8328, 0.7374, 0.879], ["O", 0.8266, 0.9673, 0.6773], ["Y", 0.4594, 0.6371, 0.5743], ["N", 0.3529, 0.9878, 0.6345], ["Y", 0.0593, 0.6332, 0.889], ["O", 0.3982, 0.4095, 0.8156], ["O", 0.3652, 0.5785, 0.6235], ["O", 0.4117, 0.446, 0.552], ["O", 0.7352, 0.4562, 0.6874], ["Y", 0.7385, 0.343, 0.5842], ["Y", 0.519, 0.4923, 0.9461], ["O", 0.7041, 0.4704, 0.8183], ["O", 0.8857, 0.4065, 0.8663], ["O", 0.8673, 0.219, 0.568], ["Y", 0.6984, 0.4284, 0.751], ["Al", 0.4451, 0.9073, 0.6631], ["Al", 0.0676, 0.883, 0.8843], ["N", 0.4048, 0.4009, 0.9847], ["Y", 0.8462, 0.1983, 0.7709], ["Y", 0.9119, 0.3474, 0.6955], ["Y", 0.0657, 0.7349, 0.6173], ["O", 0.8432, 0.9567, 0.8245], ["N", 0.4617, 0.2416, 0.5264], ["O", 0.1823, 0.9417, 0.7169], ["Y", 0.5528, 0.9276, 0.9159], ["O", 0.4159, 0.039, 0.8985], ["N", 0.6592, 0.6207, 0.4778], ["O", 0.689, 0.8212, 0.5346], ["Y", 0.1718, 0.979, 0.6512], ["N", 0.1693, 0.6714, 0.6716], ["Y", 0.6319, 0.2956, 0.6705], ["O", 0.3536, 0.5802, 0.7071], ["Al", 0.1366, 0.6182, 0.7968], ["N", 0.3849, 0.892, 0.9719], ["Y", 0.8793, 0.1114, 0.6235], ["Y", 0.0923, 0.7853, 0.7177], ["Y", 0.6259, 0.9166, 0.5849], ["Al", 0.6969, 0.6784, 0.5296], ["O", 0.584, 0.1962, 0.8679], ["N", 0.9801, 0.4739, 0.4957], ["Y", 0.7267, 0.3076, 0.847], ["O", 0.4078, 0.58, 0.9088], ["O", 0.4129, 0.7663, 0.6686], ["O", 0.3771, 0.6751, 0.5211], ["O", 0.5156, 0.2318, 0.7315], ["O", 0.6662, 0.1491, 0.4885], ["O", 0.4292, 0.3527, 0.9016], ["Y", 0.9486, 0.8182, 0.805], ["N", 0.867, 0.6303, 0.9145], ["Y", 0.1049, 0.1348, 0.7236], ["O", 0.6557, 0.3783, 0.9083], ["Y", 0.3246, 0.472, 0.8682], ["O", 0.8669, 0.4011, 0.9824], ["O", 0.2644, 0.608, 0.8231], ["O", 0.9788, 0.2011, 0.6675], ["O", 0.1459, 0.4743, 0.8876], ["O", 0.0424, 0.7996, 0.5515], ["O", 0.9559, 0.07, 0.7472], ["O", 0.9634, 0.795, 0.8728], ["Y", 0.811, 0.1069, 0.5264], ["O", 0.603, 0.4234, 0.6227], ["O", 0.4495, 0.8201, 0.58], ["O", 0.6385, 0.632, 0.5743], ["N", 0.2893, 0.2615, 0.5873], ["Y", 0.0231, 0.6339, 0.526], ["Al", 0.5378, 0.1194, 0.5113], ["Y", 0.3538, 0.5206, 0.7687], ["Y", 0.2852, 0.9116, 0.9197], ["N", 0.1485, 0.5134, 0.7602], ["O", 0.287, 0.9502, 0.8177], ["O", 0.4716, 0.9297, 0.7139], ["O", 0.095, 0.1678, 0.4765], ["Y", 0.636, 0.6407, 0.8053], ["Al", 0.3198, 0.6573, 0.6641], ["O", 0.0291, 0.438, 0.6561], ["O", 0.0444, 0.5813, 0.5856], ["O", 0.5358, 0.561, 0.7592], ["Al", 0.8051, 0.9476, 0.9284], ["O", 0.1106, 0.7548, 0.7819], ["O", 0.1733, 0.1996, 0.8887], ["N", 0.8584, 0.88, 0.9735], ["O", 0.8782, 0.7876, 0.6105], ["Al", 0.5207, 0.3796, 0.5213], ["Y", 0.0532, 0.3312, 0.8716], ["O", 0.8447, 0.2879, 0.4888], ["N", 0.8893, 0.8319, 0.7443], ["O", 0.4647, 0.2434, 0.6464], ["N", 0.159, 0.6302, 0.4732], ["Y", 0.138, 0.2592, 0.6254], ["O", 0.8023, 0.7074, 0.8301], ["Y", 0.3311, 0.955, 0.7558], ["Al", 0.3279, 0.8964, 0.5931], ["Y", 0.3117, 0.5268, 0.4954], ["Y", 0.1176, 0.9688, 0.5527], ["Y", 0.8161, 0.4575, 0.9242], ["O", 0.5594, 0.0577, 0.5585], ["O", 0.071, 0.0671, 0.6055], ["Y", 0.6562, 0.9126, 0.7022], ["N", 0.6445, 0.7891, 0.7582], ["O", 0.7483, 0.8337, 0.903], ["O", 0.1778, 0.7879, 0.8808], ["Al", 0.9105, 0.0532, 0.8539], ["O", 0.8737, 0.1852, 0.8364], ["O", 0.4058, 0.8185, 0.8901], ["O", 0.1357, 0.2948, 0.8137], ["Y", 0.8692, 0.8468, 0.5499], ["O", 0.5804, 0.9245, 0.6457], ["Al", 0.7755, 0.7268, 0.7346], ["Y", 0.3981, 0.3959, 0.6172], ["O", 0.6936, 0.5394, 0.9674], ["O", 0.6625, 0.4027, 0.5284], ["O", 0.8713, 0.3824, 0.7677], ["Y", 0.4076, 0.1244, 0.5912], ["Y", 0.8765, 0.5195, 0.8092], ["O", 0.5127, 0.2094, 0.9504], ["Y", 0.4844, 0.7197, 0.7284], ["O", 0.3706, 0.7769, 0.7699], ["O", 0.1947, 0.8518, 0.6054], ["Al", 0.3251, 0.3008, 0.5381], ["N", 0.5617, 0.7312, 0.9423], ["O", 0.8443, 0.4712, 0.6072], ["Y", 0.4021, 0.2511, 0.789], ["Y", 0.3385, 0.1901, 0.9151], ["N", 0.2994, 0.9764, 0.5492], ["Al", 0.8597, 0.9763, 0.7303], ["O", 0.6869, 0.997, 0.9527], ["Al", 0.6128, 0.1508, 0.7594], ["Y", 0.4045, 0.865, 0.5158], ["Y", 0.0645, 0.0993, 0.9251], ["O", 0.2092, 0.1474, 0.6733], ["O", 0.2362, 0.072, 0.9532], ["O", 0.471, 0.4528, 0.4803], ["O", 0.3665, 0.1697, 0.8447], ["O", 0.6761, 0.2549, 0.789], ["Al", 0.8634, 0.8287, 0.6599], ["O", 0.7382, 0.2212, 0.6314], ["O", 0.0664, 0.3044, 0.7328], ["O", 0.5793, 0.9686, 0.8549], ["Al", 0.4937, 0.087, 0.8494], ["N", 0.7192, 0.0412, 0.7496], ["O", 0.7578, 0.2626, 0.7173], ["O", 0.2624, 0.1301, 0.7628], ["Al", 0.5533, 0.2779, 0.9077], ["O", 0.2663, 0.3676, 0.6615], ["O", 0.5148, 0.6828, 0.8479], ["N", 0.7551, 0.7355, 0.6804], ["O", 0.3434, 0.8517, 0.4561], ["O", 0.4878, 0.0032, 0.4863], ["Al", 0.4804, 0.6986, 0.8972], ["O", 0.0802, 0.9081, 0.9363], ["O", 0.0111, 0.849, 0.6658], ["O", 0.0244, 0.6061, 0.8294], ["Y", 0.6754, 0.9321, 0.8024], ["Y", 0.7999, 0.4705, 0.4894], ["O", 0.7935, 0.9951, 0.5782], ["O", 0.8414, 0.6591, 0.5247], ["Y", 0.2007, 0.1085, 0.8289], ["Y", 0.027, 0.3105, 0.5186], ["N", 0.9543, 0.9985, 0.5116], ["O", 0.2938, 0.3489, 0.7474], ["N", 0.0604, 0.0148, 0.8598], ["Y", 0.7216, 0.5731, 0.6385], ["N", 0.2271, 0.3481, 0.5013], ["Y", 0.7457, 0.7133, 0.9582], ["Y", 0.3262, 0.7803, 0.832], ["O", 0.884, 0.0437, 0.9051], ["Y", 0.1724, 0.4964, 0.6933], ["Al", 0.1519, 0.3646, 0.7685], ["O", 0.7865, 0.5979, 0.7591], ["Y", 0.3489, 0.2388, 0.6948], ["O", 0.045, 0.3528, 0.5806]]}, "definitions": "The barrier for holes is the channel's valence edge less the insulator's, and that for electrons is the insulator's conduction edge less the channel's. By our own rule, the glass's valence edge passes over one filled level for every 20 anions, which in oxides usually puts it 0.2 to 0.7 eV under the highest, and with nitrogen can put it further. Its conduction edge passes over up to as many empty levels that are spread over fewer than ten atoms.", "run_times": ["r²SCAN and HSE06 on the channel's crystal in our DFT code (8 atoms): 64 s on 16 vCPUs (AMD EPYC).", "melt, quench and vibrations of the glass with PET-MAD, 6 runs (104 atoms): 1,314 to 2,002 s each on 4 vCPUs (AMD EPYC, Intel Xeon).", "r²SCAN relaxation of the glass in our DFT code, 6 runs (104 atoms): 103 to 409 s each on 16 vCPUs (AMD EPYC, Intel Xeon).", "levels of the glass in our DFT code, once with HSE06 and twice with dielectric-dependent PBE0, 6 runs (104 atoms): 169 to 601 s each on 16 vCPUs (AMD EPYC, Intel Xeon).", "melt and quench of the insulator on the channel with PET-MAD, 10 runs (262 atoms): 1,198 to 1,635 s each on 16 vCPUs (AMD EPYC).", "r²SCAN relaxation of the stack in our DFT code, 10 runs (262 atoms): 307 to 799 s each on 16 vCPUs (AMD EPYC, Intel Xeon)."]}